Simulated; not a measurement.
{"formula": "HfCuAgZn", "space_group": "F-43m", "property": "Bader charges", "method": {"name": "r²SCAN, with Bader's analysis of the density", "program": "our DFT code", "known_error": "In our tests on over 100 crystals, our DFT code's and VASP's mean charges of an element differed by 0.01 e in the median, and by about 0.3 e at most, in perchlorates, where our DFT code's match a calculation with all the electrons."}, "notes": ["A Bader charge is not an oxidation state: in a salt it's usually smaller, and in an alloy it also counts how the atoms share the space.", "Our own script averages the atoms' charges, and gives any maximum of the density on a bond between two like atoms of a non-metal or metalloid to those atoms.", "Electrons between the atoms, as in an electride, count as an atom's unless the density has a maximum there.", "The values leave out spin–orbit coupling."], "structure": {"cell": {"a": 6.333}, "sites": [["Hf", "4a", 0, 0, 0], ["Cu", "4c", 0.25, 0.25, 0.25], ["Ag", "4d", 0.75, 0.75, 0.75], ["Zn", "4b", 0.5, 0.5, 0.5]], "relaxed_in": "r²SCAN", "starting_structure": "a calculated one from the Alexandria database"}, "values": {"mean_charges_e": {"Hf": 1.59, "Cu": -0.67, "Ag": -0.9, "Zn": -0.02}, "mean_basin_volumes_Å3": {"Hf": 14.0, "Cu": 15.9, "Ag": 19.2, "Zn": 14.3}}, "ground_state": {"method": "r²SCAN", "program": "our DFT code", "energy_above_hull_meV_per_atom": 123, "magnetic_order": "none"}, "run_times": {"this_property": ["Our DFT code, r²SCAN single point with Bader charges (4 atoms, 15×15×15 k-mesh): 24 s on 4 vCPUs (Intel Xeon)."]}}